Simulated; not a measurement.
{"formula": "Cu2GeSe4", "space_group": "I-42m", "property": "electric field gradients and quadrupole couplings", "method": {"name": "r²SCAN", "program": "dft", "known_error": "In our tests on 74 crystals, 83 quadrupole couplings of various elements lay typically 10% from the measured ones, and within 25% four times in five, though small ones can be far off."}, "notes": ["The gradients are for atoms at rest. Vzz is the tensor's principal value of largest size. A coupling is the size of eQVzz/h, for the isotope's tabulated quadrupole moment Q (Stone, IAEA, INDC(NDS)-0833, 2021)."], "caution": "Some of these results are doubtful; see the notes after them.", "values": {"sites": {"Cu": {"Vzz_1e21_V_per_m2": 0.15, "asymmetry": 0.0, "Vzz_axis": "along c", "isotope": "63Cu", "quadrupole_coupling_size_MHz": 0.819, "highest_NQR_line_MHz": 0.41}, "Ge": {"Vzz_1e21_V_per_m2": 0.09, "asymmetry": 0.0, "isotope": "73Ge", "quadrupole_coupling_size_MHz": 0.424, "highest_NQR_line_MHz": 0.071}, "Se": {"Vzz_1e21_V_per_m2": 24.7, "asymmetry": 0.2}}}, "structure": {"cell": {"a": 5.496, "c": 10.462}, "sites": [["Cu", "4d", 0, 0.5, 0.25], ["Ge", "2a", 0, 0, 0], ["Se", "8i", 0.2401, 0.2401, 0.3784]], "relaxed_in": "r²SCAN", "starting_structure": "a calculated one from the Materials Project"}, "ground_state": {"method": "r²SCAN", "program": "dft", "energy_above_hull_meV_per_atom": 67, "magnetic_order": "none"}, "notes_on_the_results": {"notes": ["By Löwdin's projections, Cu's d orbitals hold 9.65 electrons, and dxy + dx²−y² − (dxz + dyz)/2 − dz² is −0.01, with z along the axis of Vzz. These counts move charge from anions to cations, so they compare only between sites with like neighbours, and to about 0.03 electron. A positive imbalance makes Vzz more positive, but uneven p orbitals, which aren't counted, often outweigh it.", "At Ge and Se, a coarser mesh of k-points may change the gradient by up to a quarter, or by 0.04 × 10²¹ V/m² where it is small."]}, "run_times": {"this_property": ["r²SCAN single point with electric field gradients (7 atoms, 15×15×15 k-mesh): 23 s on 16 vCPUs (AMD EPYC).", "r²SCAN single point with electric field gradients (7 atoms, 1,152 k-points): 34 s on 4 vCPUs (AMD EPYC).", "r²SCAN single point (7 atoms, 600 k-points): 31 s on 4 vCPUs (AMD EPYC).", "Together these used 10 vCPU-minutes."]}}